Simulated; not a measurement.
{"formula": "Y3CoPd", "space_group": "P2_1/m", "property": "magnetic moments under pressure", "method": {"name": "r²SCAN, from cells of slightly less and more volume with the shape and atoms relaxed, at 0 K", "program": "dft", "known_error": "In our tests of r²SCAN on three strongly magnetic metals, the net moment's fall with pressure was within 12% of the measured one in two of them, but three times too small in YFe₂, and in 29 crystals whose d ln m/d ln V was 1 or more, another meta-GGA found no magnetic order in half, and typically differed by a factor of two in the rest."}, "notes": ["The remaining notes are on the crystal's structure and ground state.", "r²SCAN puts the magnetic metals Cr, Fe and Co too low in energy beside many of their compounds, so one that has been made can seem unstable, most of all where that element is among its competing phases.", "r²SCAN can give a metal moments that are too large, or that the real one lacks, and can choose the wrong order."], "caution": "The crystal's structure or ground state is in some doubt; see the notes after the results.", "values": {"log_moment_slope_with_log_volume": 0.51, "hydrostatic_bulk_modulus_GPa": 54.1}, "structure": {"cell": {"a": 7.884, "b": 3.851, "c": 16.029, "beta": 98.43}, "sites": [["Y", "2e", 0.0196, 0.25, 0.6157], ["Y", "2e", 0.0359, 0.25, 0.1939], ["Y", "2e", 0.1693, 0.25, 0.9821], ["Y", "2e", 0.5492, 0.25, 0.1211], ["Y", "2e", 0.5714, 0.25, 0.7053], ["Y", "2e", 0.6538, 0.25, 0.459], ["Co", "2e", 0.2358, 0.25, 0.7727], ["Co", "2e", 0.7293, 0.25, 0.2898], ["Pd", "2e", 0.2655, 0.25, 0.4065], ["Pd", "2e", 0.7423, 0.25, 0.8848]], "relaxed_in": "r²SCAN", "starting_structure": "a calculated one from the Alexandria database"}, "ground_state": {"method": "r²SCAN", "program": "dft", "energy_above_hull_meV_per_atom": 30, "magnetic_order": "antiferromagnetic", "kind_of_order_is_decided_in_this_method": false}, "notes_on_the_results": {"notes": ["With 2% less and more volume (steps of 0.02 in ln V), and the shape and atoms relaxed, in the same magnetic order, the pressure changes by +1.10 and −1.06 GPa, which is a bulk modulus of 54.1 GPa. Each 1% of volume changes a by 0.06%, b by 0.12% and c by 0.80%, and the angles too.", "The integral of the spin density's size, which is 0.52 μB per atom, changes by −1.05% when squeezed and by +1.00% when stretched, so d ln m/d ln V is 0.51.", "The remaining notes are on the crystal's structure and ground state.", "The crystal's relaxation began in space group P2_1/m with 10 atoms in the primitive cell, and didn't keep that symmetry.", "The magnetic order is undecided, since the lowest states are too close to rank with confidence.", "Against the structure on which the magnetic orders were first compared, the lowest one's relaxation strains the crystal by up to 2.8% and shifts atoms by up to 0.26 Å."]}, "run_times": {"this_property": ["r²SCAN relaxation in a fixed cell, 9 runs (40 atoms, 96 k-points, spin-polarised): from 6.5 min (3 steps) to 16 min (5 steps) on 16 vCPUs (Intel Xeon), summing to 96 min."]}}